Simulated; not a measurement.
{"formula": "RbTl2Br3", "space_group": "Immm", "property": "band gap", "method": {"name": "HSE06, without phonons or spin–orbit coupling, but for the values that name the coupling", "program": "dft", "known_error": "In our tests on ten halides of Tl or Pb, HSE06 without spin–orbit coupling missed the measured gap by 0.3 eV on average, either way."}, "notes": ["HSE06's band edges were sought on its k-mesh, at points where the ground state's bands lie at or near their edges, and where its own levels pointed to a narrower gap. So a place that symmetry doesn't fix is usually taken from those bands, and is only rough.", "The change that spin–orbit coupling makes to the gap is from HSE06 made self-consistent with it.", "In our tests on five halides of Tl or Pb, HSE06's gap with the coupling was 0.4 to 1.0 eV narrower than the measured one.", "Coordinates of k are in the reciprocal axes of the conventional cell."], "values": {"band_gap_eV": 3.66, "gap_type": "direct", "valence_top_at": "near k = (0, 0.5, 0)", "conduction_bottom_at": "near k = (0, 0.5, 0)", "least_direct_gap_eV": 3.66, "band_gap_with_spin_orbit_eV": 3.36, "least_direct_gap_with_spin_orbit_eV": 3.36}, "structure": {"cell": {"a": 4.723, "b": 6.674, "c": 14.18}, "sites": [["Rb", "2a", 0, 0, 0], ["Tl", "4i", 0, 0, 0.3341], ["Br", "2d", 0.5, 0, 0.5], ["Br", "4j", 0.5, 0, 0.1713]], "relaxed_in": "r²SCAN+rVV10", "starting_structure": "a calculated one from the Alexandria database"}, "ground_state": {"method": "r²SCAN+rVV10", "program": "dft", "energy_above_hull_meV_per_atom": 25, "band_gap_eV": 3.2, "band_gap_with_spin_orbit_eV": 2.89, "magnetic_order": "none"}, "notes_on_the_results": {"notes": ["The valence bands are as high at the zone-boundary point k = (0.5, 0.5, 0.5), to within 0.01 eV."]}, "run_times": {"this_property": ["HSE06 single point with band energies, 3 runs (6 atoms): from 7 s (16 k-points, bands at 2 k-points) to 13 s (32 k-points, bands at 4 k-points) on 16 vCPUs (Intel Xeon), summing to 31 s.", "HSE06+SOC single point with band energies (6 atoms, 16 k-points, bands at 2 k-points): 37 s on 16 vCPUs (Intel Xeon).", "Together these used 18 vCPU-minutes."]}}